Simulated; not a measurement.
{"fragment": "CHOH", "formula": "CH2O", "covered_by": "(Cp)*, 3 in the cell, or 1.9 a nm²", "abbreviations": {"Cp": "cyclopentadienyl, C5H5"}, "face": "Ir(111)", "about": "Part of a network of reactions for the thermal atomic layer deposition of Ir on itself. The slab was cut from the crystal at rev-vdW-DF2's lattice (a = 3.859 Å), and is 11.1 Å thick, with its lowest 67% of atoms held. In rev-vdW-DF2's tests of this slab with Cl, CO and an adatom, a finer k-mesh than the energies' moved an energy of adsorption by up to 0.02 eV (1.0%), a wider cell (where the site was the same) by 0.05 eV (2.3%), and more held layers by 0.06 eV (2.9%), where the percentages are of those energies' mean size.", "method": "Plane-wave PAW DFT in our DFT code. rev-vdW-DF2 made the structures and vibrations, from starts that learned potentials proposed, and r²SCAN+rVV10, optB88-vdW and RPBE are single points on those structures. optB88-vdW is close kin to rev-vdW-DF2, so their agreement shows little. RPBE has no dispersion, so it binds large fragments too weakly, to the slab and to each other. A star marks what is adsorbed. Energies are electronic, with no zero-point energy unless they say so. PET-MAD ran with D3 dispersion. The slab is Ir150, with its lowest 100 atoms held, in a cell of 1.61 nm² by 27.5 Å, with a dipole correction. Its k-mesh is 2×2 shifted for structures and 3×3 shifted for energies, which are extrapolated from a Gaussian smearing of 0.2 eV. Each energy had a search for lower electronic states. rev-vdW-DF2's also tested for a magnet, and the other methods have spin only where it found one. In a bond or a structure the slab's atoms are marked (s) and the layer's (l), and z is from the slab's highest atom under the layer alone. Atoms count as bonded within 1.22 times the sum of their covalent radii plus 0.1 Å, and hollows of different stacking aren't told apart. Wavenumbers are with the slab held still, so by the reduced mass the stretch of a bond to one of its atoms is too low, by up to about half where that atom is much the lighter. The layer is held still too, so the stretch of a heavy atom's bond to one of its light atoms can be several times too low. The layer's copies are spectators, and whatever the equation names is added to them. Every structure has that same count, which stay whole on the slab but are arranged anew, and its energy is taken against the layer alone, as its own search arranged it, which needn't be the lowest way. What is added can squeeze the spectators into the rest of a small cell, which can cost more than on a wide face at this coverage. Only a metal atom that is added, bare or in a complex, may bond to spectators, and not if one of its ligands is their like. Any other bond to one counts as another species, and so as another step. Whether such a layer would form, or last at a process's temperature, isn't tested here.", "the_layer_alone_in_rev-vdW-DF2": {"copies_by_their_bonds": {"C to 1 Ir (×5)": 3}}, "known_errors": ["Against 9 binding energies of H, O and small molecules on Ru, Rh and Ir, derived from measurements, the mean absolute error was 0.33 eV (29% of the mean size) in rev-vdW-DF2, 0.49 (43%) in r²SCAN+rVV10, 0.33 (29%) in optB88-vdW and 0.29 (25%) in RPBE. In rev-vdW-DF2, all of them were too strong. RPBE's error is mostly that of NH₃ and two alkanes, which it binds too weakly or not at all. In rev-vdW-DF2, 7 differences between them of over 0.2 eV (0.61 on average) were 25% off, and 100% had the right sign. So rev-vdW-DF2 missed our pass mark (0.2 eV and 25%, with differences under 50% off and 85% right in sign). Trends between faces are barely tested. No measured case had a halogen, a precursor or a large ligand, or was on Mo or a compound.", "That check is of clean faces. Among spectators only two values were checked, water's binding among O on Ru and CO's barrier to burning among O on Rh (with 0.44 of a layer, against the measured 0.5), and the mean absolute error was 0.18 eV (20% of the mean size) in rev-vdW-DF2, 0.33 (37%) in r²SCAN+rVV10, 0.18 (21%) in optB88-vdW and 0.27 (30%) in RPBE. These are too few for a pass.", "A lower arrangement may exist. A fragment that is no step's reactant has seldom had such a start.", "Of 161 random states and tops on covered faces, a search twice as long from another seed found one lower by over 0.1 eV for 29 (18%), by 1.12 eV at most, and only a higher one for 25. It found one for 1 of the 2 that had none.", "In 14 random cases with no spin in the narrower cells, VASP's r²SCAN+rVV10 gave the saddles' heights over their two ends within 0.008 eV of this program's on average (1.0% of their mean size), and 0.04 eV at worst."], "search": "The learned potential PET-MAD relaxed 73 starts, and then 32 changes to the lowest. Some were set aside, as it broke up (2 starts); it bonded to a spectator (2 starts). Another learned potential relaxed the lowest again. DFT relaxed 4 of the proposed structures.", "reaction": "CH4(g) + H2O(g) → CHOH* + 2 H2(g)", "its_energy_eV": {"covered": {"rev-vdW-DF2": 1.09, "r²SCAN+rVV10": 1.12, "optB88-vdW": 1.06, "RPBE": 1.91, "range": "0.85 eV, 66% of their mean size (0.06 eV without RPBE)", "signs": "agree"}, "clean": {"rev-vdW-DF2": 0.93, "r²SCAN+rVV10": 0.97, "optB88-vdW": 0.92, "RPBE": 1.55}}, "rise_from_the_clean_face_eV": {"rev-vdW-DF2": 0.15, "r²SCAN+rVV10": 0.16, "optB88-vdW": 0.14, "RPBE": 0.36, "range": "0.22 eV, 109% of their mean size (0.02 eV without RPBE)", "signs": "agree"}, "in_rev-vdW-DF2": {"bonded": "C to 1 Ir", "bonded_on_the_clean_face": "C to 1 Ir", "bonds_to_the_slab_Å": {"C1–Ir(s)": [1.9]}, "own_bonds_Å": {"C1–H2": 1.1, "C1–O3": 1.32, "O3–H4": 1.0}, "bader_charge_e": 0.03, "bader_charges_e": {"C1": 0.53, "H2": 0.05, "O3": -1.09, "H4": 0.54}, "work_function_eV": {"the_layer_alone": 4.04, "with_it": 4.06}, "wavenumbers_cm-1": "40 102 124 341 643 680 904 1178 1230 1380 2950 3058", "to_the_nearest_spectators_Å": ["H2–H(l) 2.67", "H4–H(l) 3.41", "C1–H(l) 4.06"], "structure_Å": "C1 0.00 0.00 1.95; H2 -0.52 -0.74 2.59; O3 0.61 0.88 2.73; H4 1.05 1.55 2.13; Ir(s) -0.03 -0.05 0.05; H(l) -2.95 -1.83 2.48; H(l) 4.34 0.68 2.48; H(l) 1.89 -3.57 2.40"}, "notes": ["Some of the clean face's values are from a cell of another width."], "run_times": ["a search for a fragment's layers with the learned potential PET-MAD (230 atoms): 4,885 s on 16 vCPUs (AMD EPYC).", "anneals by molecular dynamics, and relaxations with a learned potential, and not DFT (180 atoms): 146 s on one shared H100.", "relaxations with a learned potential, and not DFT, 2 runs (180 to 184 atoms): 1 to 2 s each on one shared H100.", "rev-vdW-DF2 relaxation of a slab in our DFT code, 8 runs (180 to 184 atoms): 257 to 403 s each on 16 vCPUs (AMD EPYC, Intel Xeon).", "a run of our DFT code that needed more memory, 4 runs (180 to 184 atoms): 327 to 474 s each on 16 vCPUs (AMD EPYC, Intel Xeon).", "rev-vdW-DF2 single point on a slab in our DFT code, with a search for lower electronic states, 4 runs (180 to 184 atoms): 756 to 957 s each on 32 vCPUs (AMD EPYC, Intel Xeon).", "a search for a fragment's poses with the learned potential PET-MAD (154 atoms): 372 s on 16 vCPUs (Intel Xeon).", "a search for a fragment's poses among spectators with the learned potential PET-MAD (184 atoms): 765 s on 16 vCPUs (Intel Xeon).", "r²SCAN+rVV10 single point on a slab in our DFT code, with a search for lower electronic states, 2 runs (180 to 184 atoms): 595 to 1,218 s each on 16 vCPUs (AMD EPYC, Intel Xeon).", "optB88-vdW single point on a slab in our DFT code, with a search for lower electronic states, 2 runs (180 to 184 atoms): 387 to 444 s each on 16 vCPUs (Intel Xeon).", "RPBE single point on a slab in our DFT code, with a search for lower electronic states, 2 runs (180 to 184 atoms): 173 to 559 s each on 16 vCPUs (AMD EPYC, Intel Xeon).", "rev-vdW-DF2 single point on a slab in our DFT code, with a search for lower electronic states (180 atoms): 213 s on 16 vCPUs (Intel Xeon).", "rev-vdW-DF2 force constants of an adsorbate by finite differences in our DFT code (184 atoms): 1,657 s on 16 vCPUs (Intel Xeon)."]}